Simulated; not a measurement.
{"formula": "Si3N4", "space_group": "P6_3/m", "property": "point defect", "of": {"defect": "B on N's site", "site": ["N", "2c", "1/3", "2/3", 0.25]}, "method": {"name": "DD-RSH-CAM supercell at one k-point, with the atoms relaxed from where r²SCAN left them after a search in PBEsol, and corrected for its size, with r²SCAN's changes of energy in a larger supercell of 168 atoms", "program": "VASP 6.6.1, with our DFT code for the band gap and the permittivities, and pydefect 0.10.1 for the correction", "known_error": "This sort of defect wasn't checked systematically, but donors' levels deeper than 0.1 eV were 0.4 eV from measured ones on average, and anion vacancies' 0.2 eV; those tests had no larger supercell and no relaxation in the hybrid. This method failed a later check on impurities of many sorts, though it would have passed without the cases in Ge. It missed 6 of 24 measured levels, and we allowed at most a fifth. With each missed one put at a band edge, it was off by 19% of the gap on average, and a guess of mid-gap by 28%. That leaves out 82 more, which it hadn't settled or hadn't been run for. Of the 17 in hosts other than Ge it missed 3, and was off by 14%, against that guess's 25%."}, "notes": ["Each charge's spin was chosen at a k-point that splits degenerate levels, and in PBEsol unless another came close there, so a higher one may be the true one. Only the nearest neighbours are listed, so longer bonds may be left out. An element's sites are numbered in the order in which the structure lists them.", "The remaining notes are on the crystal's structure and ground state.", "The gap in r²SCAN is typically 20 to 30% too narrow, by our tests."], "structure": {"cell": {"a": 7.606, "c": 2.906}, "sites": [["Si", "6h", 0.1755, 0.4061, 0.25], ["N", "2c", "1/3", "2/3", 0.25], ["N", "6h", 0.3303, 0.2991, 0.25]], "relaxed_in": "r²SCAN", "starting_structure": "a measured one from the Crystallography Open Database"}, "values": {"host_band_gap_eV": 6.92, "stable_charges": [2, 1, 0, -1, -2], "transition_levels": [{"charges": "+2/+1", "above_valence_band_eV": 0.94, "below_conduction_band_eV": 5.98}, {"charges": "+1/0", "above_valence_band_eV": 1.49, "below_conduction_band_eV": 5.42}, {"charges": "0/-1", "above_valence_band_eV": 4.39, "below_conduction_band_eV": 2.53}, {"charges": "-1/-2", "above_valence_band_eV": 5.63, "below_conduction_band_eV": 1.28}], "capture_of_a_carrier": {"charge_before": -1, "captures": "hole", "zero_phonon_line_eV": 4.39, "relaxation_energy_eV": 1.0, "mean_phonon_energy_meV": 75, "huang_rhys_factor": 13.4, "classical_barrier_to_nonradiative_capture_eV": 2.89, "emission_peak_if_radiative_eV": 3.39, "emission_width_at_300_K_eV": 0.68}}, "ground_state": {"method": "r²SCAN", "program": "our DFT code", "energy_above_hull_meV_per_atom": 0, "magnetic_order": "none"}, "notes_on_the_results": {"notes": ["Charges from +2 to −2 were calculated, in a supercell of 84 atoms whose images lie 9.6 Å apart. There, at one mean-value k-point, away from Γ, VASP relaxed 65 defect structures with PBEsol, and then, with r²SCAN, the best at each charge that the defect held. A relaxation stops, often at its first step in the second functional, once it is predicted to gain under 4 meV more in the first or 8 meV in the second, and that gain is counted. One that runs out of steps may have up to 50 meV left. The size correction (after Kumagai and Oba) uses a static permittivity of 7.7. Each of two sites of N had its own search through the charges. The numbers here are for the site N1, on which the defect costs least in r²SCAN, to within 0.05 eV, at a charge of 0.", "VASP then relaxed the perfect cell and five of the defect's structures in DD-RSH-CAM, on the same lattice. The perfect cell's atoms moved by up to 0.01 Å, which gained 0.00 eV, and the defect's structures were given the same moves beforehand. The valence-band top is the perfect cell's highest level, moved by r²SCAN's step from its k-point to the true top. The gap of 6.92 eV is DD-RSH-CAM's by our DFT code on r²SCAN's structure, plus the 0.01 eV by which relaxing widened it at the cell's k-point. DD-RSH-CAM's share of exact exchange falls from 100% at short range to 25% at long range, which is the inverse of the crystal's electronic permittivity, and is half way between at 0.3 Å.", "With r²SCAN, VASP also relaxed the states that are stable or nearly so in a larger supercell, of 168 atoms whose images lie 13.2 Å apart, and corrected them likewise. That changed their energies by +0.09 eV at +2, +0.09 eV at +1, +0.11 eV at 0, +0.04 eV at −1 and +0.06 eV at −2. DD-RSH-CAM wasn't run in that cell, and its energies at those charges are given the same changes.", "As the Fermi level rises through the gap, the defect's charge goes from +2 to +1, then 0, then −1, then −2. (+2/+1) lies 0.94 eV above the valence-band top and 5.98 eV below the conduction-band bottom. (+1/0) lies 1.49 eV above the valence-band top and 5.42 eV below the conduction-band bottom. (0/−1) lies 4.39 eV above the valence-band top and 2.53 eV below the conduction-band bottom. (−1/−2) lies 5.63 eV above the valence-band top and 1.28 eV below the conduction-band bottom.", "Counting from the valence-band top, the study from r²SCAN's energies, in HSE06's gap of 5.8 eV, has (+2/+1) at 0.38 eV; (+1/0) at 0.99 eV; (0/−1) at 3.58 eV; (−1/−2) at 4.93 eV. That puts (+2/+1) 5.39 eV, (+1/0) 4.78 eV, (0/−1) 2.19 eV and (−1/−2) 0.84 eV below HSE06's conduction-band bottom.", "At a charge of −2, it has 3 Si at 1.80 Å, where N had 3 Si at 1.73 Å. At a charge of −1, with one unpaired electron and 60% of the atoms' spin on one B, it has 3 Si at 1.85 Å, where N had 3 Si at 1.73 Å. At a charge of 0, it has 1 N at 1.76 Å and 3 Si at 1.95 Å, where N had 3 Si at 1.73 Å, and lies 0.7 Å off the site. At a charge of +1, with one unpaired electron and 38% of the atoms' spin on one B, it has 1 N at 1.67 Å and 2 Si at 1.97 to 2.03 Å, where N had 3 Si at 1.73 Å (of which 1 Si is now 2.10 Å away), and lies 0.8 Å off the site. At a charge of +2, with two unpaired electrons and 40% of the atoms' spin on one B, it has 1 N at 1.58 Å, where N had 3 Si at 1.73 Å (of which 3 Si are now 2.14 Å away), and lies 0.9 Å off the site.", "The defect's own relaxation in DD-RSH-CAM gained 0.02 eV at +2, 0.02 eV at +1, 0.01 eV at 0, 0.02 eV at −1 and 0.02 eV at −2.", "At a charge of −1 the defect can capture a hole from the valence-band top, which frees 4.39 eV. The atoms then move, by 3.1 amu^½ Å in mass-weighted distance, and give 1.00 eV to phonons, so the emission peaks at 3.39 eV. Of that relaxation, 0.24 eV is the correction for the cell's size, mostly for the ions' polarisation beyond it. The motion and its forces are only those within the cell. By the forces that set off that motion, the phonons' mean energy is 75 meV, and so the Huang–Rhys factor is 13. That makes the band 0.64 eV wide at half its height in the cold, and 0.68 eV at 300 K. The two states' parabolas cross 2.9 eV up, which is the classical barrier to capture without light. Any error in DD-RSH-CAM's gap passes into these energies. Stiff modes rule the phonons' mean energy, so the Huang–Rhys factor is a lower bound. This hybrid's light wasn't checked against measurement.", "The levels on the other site are only for information, and are from r²SCAN's energies in the first supercell, counted from HSE06's valence-band top. On N2 it costs 0.53 eV more in mid-gap, and has (+4/+3) at 0.37 eV; (+3/0) at 0.43 eV; (0/−1) at 2.65 eV; (−1/−2) at 3.86 eV.", "The functionals r²SCAN, HSE06 and DD-RSH-CAM agree that this defect can turn positive (a donor level) or negative (an acceptor level), and that it is stable at a charge of +2, +1, 0, −1 and −2. A level counts here however deep it is, and needn't dope the crystal. Of the levels that can be compared, (+2/+1) differs most: r²SCAN, HSE06 and DD-RSH-CAM put it 7%, 4% and 14% of the way up their gaps, and differ by 10% of the gap. These results aren't independent: each hybrid starts from r²SCAN's structures and spins and tries no other charge, and r²SCAN takes HSE06's band edges."]}, "run_times": {"this_property": ["Our DFT code, r²SCAN DFPT permittivity and Born charges with their ground state (14 atoms, 72 k-points, further k-points of its own for the field's response): 6 s on 16 vCPUs (Intel Xeon).", "Our DFT code, RPA@r²SCAN dielectric matrix at one q-point with its ground state (14 atoms, 3 k-points, 1,307 empty bands, 150 eV screening cutoff): 10 s on 16 vCPUs (AMD EPYC).", "Our DFT code, DD-RSH-CAM single point (14 atoms, 63 k-points): 14 s on 16 vCPUs (AMD EPYC).", "Our DFT code, DD-RSH-CAM's screened stand-in single point with band energies (14 atoms, 63 k-points, bands at 6 k-points): 41 s on 16 vCPUs (AMD EPYC).", "Our DFT code, r²SCAN single point (14 atoms, 72 k-points): 5 s on 4 vCPUs (AMD EPYC).", "Our DFT code, HSE06 single point with band energies (14 atoms, 63 k-points, bands at 6 k-points): 34 s on 16 vCPUs (AMD EPYC).", "Our DFT code, r²SCAN single point with band energies (14 atoms, 160 k-points, bands at 4 k-points): 6 s on 4 vCPUs (AMD EPYC).", "Our DFT code, r²SCAN DFPT Γ-point phonons, permittivity and Born charges with their ground state (14 atoms, 72 k-points, further k-points of its own for the field's response): 18 s on 16 vCPUs (AMD EPYC).", "pydefect, finite-size charge corrections, 70 runs: 2 to 4 s each on 4 vCPUs, summing to 2.6 min.", "Its runs, timed or not, include those on the perfect crystal, and the semilocal search for the defect's structures."]}}